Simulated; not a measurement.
{"formula": "Hf4ZrN6", "space_group": "Cmcm", "property": "electric field gradients and quadrupole couplings", "method": {"name": "r²SCAN", "program": "dft", "known_error": "In our tests on 74 crystals, 83 quadrupole couplings of various elements lay typically 10% from the measured ones, and within 25% four times in five, though small ones can be far off."}, "notes": ["The gradients are for atoms at rest. Vzz is the tensor's principal value of largest size. A coupling is the size of eQVzz/h, for the isotope's tabulated quadrupole moment Q (Stone, IAEA, INDC(NDS)-0833, 2021). A site's number counts its element's sites in the structure's order.", "Spin–orbit coupling is left out, which can move the gradients at and beside Hf. In our tests it moved some heavy elements' by next to nothing, and Bi's in Bi₂Se₃ by over half."], "caution": "Some of these results are doubtful; see the notes after them.", "values": {"sites": {"Hf1": {"Vzz_1e21_V_per_m2": 14.6, "asymmetry": 0.26, "isotope": "177Hf", "quadrupole_coupling_size_MHz": 1194, "highest_NQR_line_MHz": 254}, "Hf2": {"Vzz_1e21_V_per_m2": 5.34, "asymmetry": 0.01, "isotope": "177Hf", "quadrupole_coupling_size_MHz": 435, "highest_NQR_line_MHz": 93.2}, "Zr": {"Vzz_1e21_V_per_m2": 17.1, "asymmetry": 0.78, "isotope": "91Zr", "quadrupole_coupling_size_MHz": 72.7, "highest_NQR_line_MHz": 19.9}, "N1": {"Vzz_1e21_V_per_m2": 1.78, "asymmetry": 0.14, "Vzz_axis": "towards a neighbouring Hf", "isotope": "14N", "quadrupole_coupling_size_MHz": 0.88, "highest_NQR_line_MHz": 0.69}, "N2": {"Vzz_1e21_V_per_m2": -1.31, "asymmetry": 0.56, "Vzz_axis": "along c", "isotope": "14N", "quadrupole_coupling_size_MHz": 0.648, "highest_NQR_line_MHz": 0.577}, "N3": {"Vzz_1e21_V_per_m2": 1.62, "asymmetry": 0.16, "Vzz_axis": "towards a neighbouring Hf", "isotope": "14N", "quadrupole_coupling_size_MHz": 0.801, "highest_NQR_line_MHz": 0.633}, "N4": {"Vzz_1e21_V_per_m2": -1.98, "asymmetry": 0.1, "Vzz_axis": "towards a neighbouring Hf", "isotope": "14N", "quadrupole_coupling_size_MHz": 0.978, "highest_NQR_line_MHz": 0.758}}}, "structure": {"cell": {"a": 3.119, "b": 10.516, "c": 15.991}, "sites": [["Hf", "8f", 0, 0.1032, 0.1384], ["Hf", "8f", 0, 0.366, 0.0463], ["Zr", "4c", 0, 0.8549, 0.25], ["N", "4a", 0, 0, 0], ["N", "4c", 0, 0.2056, 0.25], ["N", "8f", 0, 0.2707, 0.5851], ["N", "8f", 0, 0.4599, 0.1655]], "relaxed_in": "r²SCAN", "starting_structure": "a calculated one from the Alexandria database"}, "ground_state": {"method": "r²SCAN", "program": "dft", "energy_above_hull_meV_per_atom": 24, "magnetic_order": "none"}, "notes_on_the_results": {"notes": ["By Löwdin's projections, N1's p orbital along the axis of Vzz holds 1.40 electrons, and the two across it 1.44 each on average; N3's p orbital along the axis of Vzz holds 1.40 electrons, and the two across it 1.44 each on average; N4's p orbital along the axis of Vzz holds 1.47 electrons, and the two across it 1.40 each on average. These counts move charge from anions to cations, so they compare only between sites with like neighbours, and to about 0.03 electron. In our tests an imbalance of under 0.2 electron followed the gradient poorly.", "At Hf1, Hf2 and Zr, a coarser mesh of k-points may change the gradient by up to a quarter, or by 0.04 × 10²¹ V/m² where it is small."]}, "run_times": {"this_property": ["r²SCAN single point with electric field gradients, 2 runs (22 atoms): 22 s (384 k-points) and 41 s (720 k-points) on 16 vCPUs (AMD EPYC).", "r²SCAN single point (22 atoms, 384 k-points): 28 s on 16 vCPUs (AMD EPYC).", "Together these used 24 vCPU-minutes."]}}